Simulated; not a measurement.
{"formula": "Rb2KWF6", "space_group": "Fm-3m", "property": "Bader charges", "method": {"name": "r²SCAN+U (U = 3 eV on W), with Bader's analysis of the density", "program": "our DFT code", "known_error": "In our tests on over 100 crystals, our DFT code's and VASP's mean charges of an element differed by 0.01 e in the median, and by about 0.3 e at most, in perchlorates, where our DFT code's match a calculation with all the electrons."}, "notes": ["A Bader charge is not an oxidation state: in a salt it's usually smaller, and in an alloy it also counts how the atoms share the space.", "Our own script averages the atoms' charges, and gives any maximum of the density on a bond between two like atoms of a non-metal or metalloid to those atoms.", "The values leave out spin–orbit coupling.", "The remaining notes are on the crystal's structure and ground state.", "The gap in r²SCAN+U may be too narrow, but a U on Mo or W can also open a gap in a crystal that is really a metal.", "The magnetic orders were compared without spin–orbit coupling, which is strong on W, and can change which is lowest.", "r²SCAN+U can choose the wrong magnetic order, or give one to a crystal that really has none."], "caution": "The crystal's structure or ground state is in some doubt; see the notes after the results.", "structure": {"cell": {"a": 9.1}, "sites": [["Rb", "8c", 0.25, 0.25, 0.25], ["K", "4a", 0, 0, 0], ["W", "4b", 0.5, 0.5, 0.5], ["F", "24e", 0.2726, 0, 0]], "relaxed_in": "r²SCAN+U (U = 3 eV on W)", "starting_structure": "a calculated one from the Alexandria database"}, "values": {"mean_charges_e": {"Rb": 0.92, "K": 0.88, "W": 2.18, "F": -0.82}, "mean_basin_volumes_Å3": {"Rb": 28.2, "K": 17.2, "W": 13.5, "F": 16.9}}, "ground_state": {"method": "r²SCAN+U", "program": "our DFT code", "energy_above_hull_meV_per_atom": 10, "magnetic_order": "ferromagnetic", "kind_of_order_is_decided_in_this_method": false}, "notes_on_the_results": {"notes": ["The remaining notes are on the crystal's structure and ground state.", "The lowest calculated mixture of competing phases rests on the fitted energy of W, with which that metal's compounds are usually off by 0.1 eV for each of its atoms, and seldom by over 0.3. Alloys and other metal-rich compounds of W are left out in r²SCAN+U, and one of them might lower the mixture.", "The magnetic order is undecided, since the lowest states are too close to rank with confidence.", "The gap depends on the order: in r²SCAN+U and on the same k-points, another state, with opposed spins and no net moment, has a gap that is 0.13 eV wider."]}, "run_times": {"this_property": ["Our DFT code, r²SCAN+U single point with Bader charges (10 atoms, 6×6×6 k-mesh, spin-polarised): 19 s on 4 vCPUs (Intel Xeon)."]}}